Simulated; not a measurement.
{"formula": "VGe2", "space_group": "P6_222", "property": "a calculation that gave no result", "of": {"calculation": "the phonons' Boltzmann equation", "settings": {"functional": "r2SCAN", "temperature": 300, "grain": 100}}, "method": {"name": "the phonons' Boltzmann equation, for the crystal as relaxed in r²SCAN", "program": "dft"}, "caution": "The crystal's structure or ground state is in some doubt; see the notes after the results.", "structure": {"cell": {"a": 4.775, "c": 6.582}, "sites": [["V", "3c", 0.5, 0, 0], ["Ge", "6i", 0.1662, 0.3324, 0]], "relaxed_in": "r²SCAN", "starting_structure": "a calculated one from the Materials Project"}, "ground_state": {"method": "r²SCAN", "program": "dft", "energy_above_hull_meV_per_atom": 95, "magnetic_order": "ferromagnetic"}, "notes_on_the_results": {"notes": ["The conductivity isn't settled, since in 2 of the first 2 pairs of displaced supercells the electrons settled with other magnetic moments than the crystal's at rest. The supercells have other k-points and another smearing than the ground state, which can change a metal's moments too.", "The remaining notes are on the crystal's structure and ground state.", "Learned potentials relaxed some other structures of this formula and put them higher, and DFT didn't calculate them, so one may still be lower.", "DFT often gives a metal weak moments that the real one lacks, so this one's may not be real."]}, "run_times": {"this_calculation": ["Drawing of randomly displaced supercells: 1 s on 4 vCPUs (Intel Xeon).", "r²SCAN single point, 4 runs (40 k-points, spin-polarised): from 2.2 min (27 atoms) to 13 min (45 atoms) on 16 vCPUs (AMD EPYC), summing to 29 min.", "Together these used 7.7 vCPU-hours."]}}